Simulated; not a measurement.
{"formula": "CaHfF6", "space_group": "Cmme", "property": "electric field gradients and quadrupole couplings", "method": {"name": "r²SCAN", "program": "dft", "known_error": "In our tests on 74 crystals, 83 quadrupole couplings of various elements lay typically 10% from the measured ones, and within 25% four times in five, though small ones can be far off."}, "notes": ["The gradients are for atoms at rest. Vzz is the tensor's principal value of largest size. A coupling is the size of eQVzz/h, for the isotope's tabulated quadrupole moment Q (Stone, IAEA, INDC(NDS)-0833, 2021). A site's number counts its element's sites in the structure's order.", "Spin–orbit coupling is left out, which can move the gradients at and beside Hf. In our tests it moved some heavy elements' by next to nothing, and Bi's in Bi₂Se₃ by over half.", "The remaining notes are on the crystal's structure and ground state.", "The gap of a halide in r²SCAN is typically 25 to 35% too narrow, by our tests."], "structure": {"cell": {"a": 7.453, "b": 10.535, "c": 5.16}, "sites": [["Ca", "4g", 0, 0.25, 0.469], ["Hf", "4a", 0.25, 0, 0], ["F", "8m", 0, 0.0834, 0.1585], ["F", "16o", 0.1822, 0.1288, 0.7301]], "relaxed_in": "r²SCAN", "starting_structure": "a calculated one from the Open Quantum Materials Database"}, "values": {"sites": {"Ca": {"Vzz_1e21_V_per_m2": 2.19, "asymmetry": 0.31, "Vzz_axis": "along a", "isotope": "43Ca", "quadrupole_coupling_size_MHz": 2.16, "highest_NQR_line_MHz": 0.458}, "Hf": {"Vzz_1e21_V_per_m2": 23.8, "asymmetry": 0.19, "isotope": "177Hf", "quadrupole_coupling_size_MHz": 1935, "highest_NQR_line_MHz": 413}, "F1": {"Vzz_1e21_V_per_m2": -5.88, "asymmetry": 0.6}, "F2": {"Vzz_1e21_V_per_m2": 6.16, "asymmetry": 0.22}}}, "ground_state": {"method": "r²SCAN", "program": "dft", "energy_above_hull_meV_per_atom": 13, "magnetic_order": "none"}, "notes_on_the_results": {"notes": ["The remaining notes are on the crystal's structure and ground state.", "Another structure of this formula, one from our own calculations in space group P4_2/m, lies 7 meV per atom below the crystal."]}, "run_times": {"this_property": ["r²SCAN single point with electric field gradients (16 atoms, 192 k-points): 14 s on 4 vCPUs (AMD EPYC)."]}}